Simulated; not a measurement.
{"formula": "La4Bi3N2", "space_group": "C2/m", "property": "orbital make-up of the electronic states", "method": {"name": "r²SCAN+rVV10, with Löwdin's projections of the states", "program": "our DFT code", "known_error": "In our tests on 61 crystals, our DFT code and VASP agreed within 0.05 eV on a centre and 1 point on a share nine times in ten, but another choice of orbitals often changes a share by 10 to 60% of itself, and typically moves a centre by 0.1 eV, or by 0.3 for an early metal's d and 0.7 for a metal's p."}, "notes": ["Our DFT code projects the states on free atoms' orbitals, made orthogonal by Löwdin's method, and our own script averages over energy, so counts and shares are approximate.", "A shell's centre is the mean energy of the middle 80% of its filled states, over all its element's atoms, and its marks are the means around their 10% and 90% points. Its count includes its share of the bonds, so a formally empty shell has one too.", "What a shell has below the lowest energy that is counted, as in the 2s bands of N, O and F, is left out, so its count can be short.", "Energies are from the Fermi level, and states are counted down to −12 eV, or −17 for Bi 6s. A shell may have gaps between its marks, so its centre is a mean and needn't be a level. Weight in a distant band can pull a mark far out, and the centre too.", "Densities of states are of both spins, and are converged to about 5%, except beside narrow peaks and in dips. Those at the Fermi level are averaged over about 0.1 eV, so beside a steep edge they take in its tail.", "The rest of the states lies in shells that aren't named, such as most elements' outer s, or in no orbital, as between the atoms. Most metals' empty p shells aren't projected on, so their neighbours' counts and shares take in part of that weight.", "The d shell of La is wide enough to take in part of the neighbours' states, so its weight in the filled states and at the Fermi level can be too high.", "The f shell of La is empty in the free atom, so its count is mixed in from other states, and its weight in the filled states and at the Fermi level depends much on the projection.", "These states are calculated without spin–orbit coupling, which would split Bi 6p."], "structure": {"cell": {"a": 14.997, "b": 4.288, "c": 10.322, "beta": 124.69}, "sites": [["La", "4i", 0.1259, 0, 0.3984], ["La", "4i", 0.3042, 0, 0.8463], ["Bi", "2a", 0, 0, 0], ["Bi", "4i", 0.4156, 0, 0.3256], ["N", "4i", 0.3024, 0, 0.6374]], "relaxed_in": "r²SCAN+rVV10", "starting_structure": "a calculated one from the Alexandria database"}, "values": {"filled_shells": {"La 5d": {"electrons_per_atom": 1.8, "centre_eV": -2.28, "lower_mark_eV": -8.5, "upper_mark_eV": -0.6}, "La 4f": {"electrons_per_atom": 0.2, "centre_eV": -1.49, "lower_mark_eV": -5.2, "upper_mark_eV": -0.2}, "Bi 6s": {"electrons_per_atom": 1.7, "centre_eV": -10.06, "lower_mark_eV": -11.2, "upper_mark_eV": -9.1}, "Bi 6p": {"electrons_per_atom": 3.5, "centre_eV": -1.45, "lower_mark_eV": -2.9, "upper_mark_eV": -0.3}, "N 2p": {"electrons_per_atom": 3.8, "centre_eV": -2.03, "lower_mark_eV": -2.7, "upper_mark_eV": -1.2}}, "states_at_the_fermi_level_per_eV_per_atom": 0.45, "mean_states_per_eV_per_atom_in_ranges_from_the_fermi_level": {"−1.5 to 0 eV": 0.73, "−0.3 to 0 eV": 0.69, "0 to 0.3 eV": 0.23, "0 to 1.5 eV": 0.26}, "shares_at_the_fermi_level_percent": {"Bi 6p": 63, "La 5d": 21, "N 2p": 6, "La 4f": 6, "Bi 6s": 1, "the rest": 4}, "states_at_the_fermi_level_per_eV_per_atom_of_its_element": {"La 5d": 0.21, "La 4f": 0.059, "Bi 6s": 0.007, "Bi 6p": 0.85, "N 2p": 0.13}}, "ground_state": {"method": "r²SCAN+rVV10", "program": "our DFT code", "energy_above_hull_meV_per_atom": 109, "magnetic_order": "none"}, "notes_on_the_results": {"notes": ["Within 1.5 eV of the Fermi level the density of states, per eV and atom and averaged over about 0.1 eV, is highest (1.02) at the lower end of that range. Within 1.5 eV of the Fermi level it is lowest (0.15) at +1.35 eV."]}, "run_times": {"this_property": ["Our DFT code, r²SCAN+rVV10 single point with density of states (9 atoms, 9×9×9 k-mesh, 17×17×17 k-mesh for the density of states): 2.3 min on 16 vCPUs (AMD EPYC)."]}}